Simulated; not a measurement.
{"formula": "SrLa2SnO6", "space_group": "R3", "property": "band gap", "method": {"name": "HSE06, without phonons or spin–orbit coupling, but for the values that name the coupling", "program": "dft", "known_error": "In our tests on crystals other than halides to which it gave 4 to 6 eV, HSE06 missed 14 measured band gaps by 0.4 eV on average, nearly always too narrow, and 28 edges of absorption by as much, either way."}, "notes": ["The change that spin–orbit coupling makes to the gap is from HSE06 made self-consistent with it.", "Coordinates of k are in the reciprocal axes of the conventional cell."], "structure": {"cell": {"a": 6.012, "c": 15.074}, "sites": [["Sr", "3a", 0, 0, 0], ["La", "3a", 0, 0, 0.23], ["La", "3a", 0, 0, 0.7304], ["Sn", "3a", 0, 0, 0.5096], ["O", "9b", 0.0113, 0.7377, 0.6], ["O", "9b", 0.0568, 0.3443, 0.1094]], "relaxed_in": "r²SCAN", "starting_structure": "a calculated one from the Alexandria database"}, "values": {"band_gap_eV": 5.1, "gap_type": "indirect", "valence_top_at": "zone-boundary point k = (0.5, 0, 0.5)", "conduction_bottom_at": "Γ", "least_direct_gap_eV": 5.45, "least_direct_gap_at": "Γ", "band_gap_with_spin_orbit_eV": 5.09, "least_direct_gap_with_spin_orbit_eV": 5.44}, "ground_state": {"method": "r²SCAN", "program": "dft", "energy_above_hull_meV_per_atom": 75, "band_gap_eV": 4.16, "band_gap_with_spin_orbit_eV": 4.16, "magnetic_order": "none"}, "run_times": {"this_property": ["HSE06 single point with band energies, 2 runs (10 atoms, 3×3×3 k-mesh): 13 s (bands at 1 k-point) and 16 s (bands at 4 k-points) on 16 vCPUs (AMD EPYC).", "HSE06+SOC single point with band energies (10 atoms, 3×3×3 k-mesh, bands at 1 k-point): 83 s on 16 vCPUs (AMD EPYC).", "Together these used 30 vCPU-minutes."]}}